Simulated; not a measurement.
{"formula": "Ti2Ni9Al", "space_group": "P4/mmm", "property": "phonon-limited electrical resistivity", "method": {"name": "An attempt at harmonic phonons and their coupling to each spin's electrons by linear response in PBEsol, without spin–orbit coupling", "program": "dft", "known_error": "It leaves out magnons and disorder of the spins, and in our tests it gave 0.24 to 0.79 times the measured resistivities of seven magnets that are ordered at 300 K, and Fe's current a polarisation of 21%, against 77% measured in a film (arXiv:2412.20531)."}, "notes": ["It's in PBEsol since we don't run r²SCAN's linear response on magnets."], "caution": "The crystal's structure or ground state is in some doubt; see the notes after the results.", "structure": {"cell": {"a": 3.561, "c": 10.622}, "sites": [["Ti", "2g", 0, 0, 0.3296], ["Ni", "1c", 0.5, 0.5, 0], ["Ni", "2e", 0, 0.5, 0.5], ["Ni", "2h", 0.5, 0.5, 0.3318], ["Ni", "4i", 0, 0.5, 0.1641], ["Al", "1a", 0, 0, 0]], "relaxed_in": "r²SCAN", "starting_structure": "a calculated one from the Alexandria database"}, "values": {"resistivity_300K_microohm_cm": null}, "ground_state": {"method": "r²SCAN", "program": "dft", "energy_above_hull_meV_per_atom": 1, "magnetic_order": "ferromagnetic", "kind_of_order_is_decided_in_this_method": false}, "notes_on_the_results": {"notes": ["No value is given. PBEsol loses its moments, so the response would be of another state than the ground state's. Either state may be the real one.", "The remaining notes are on the crystal's structure and ground state.", "The magnetic order is undecided, since the lowest states are too close to rank with confidence. DFT often gives a metal weak moments that the real one lacks, so this one's may not be real."]}, "run_times": {"this_property": ["PBEsol single point, 3 runs (12 atoms): from 10 s (100 k-points, spin-polarised) to 25 s (726 k-points, spin-polarised) on 4 vCPUs (Intel Xeon), summing to 50 s.", "PBEsol relaxation (12 atoms, 288 k-points, 6 steps): 17 s on 4 vCPUs (Intel Xeon).", "Together these used 4.5 vCPU-minutes."]}}